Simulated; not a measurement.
{"formula": "SrCa3Br8", "space_group": "R-3m", "property": "relaxed structure and formation energy", "method": {"name": "r²SCAN+rVV10", "program": "dft", "known_error": "On layered crystals in our tests, it missed measured formation enthalpies by 0.08 eV per atom and volumes by 1.9% on average. Its competing phases and elements may have used any of our builds. Put on one zero, their energies agreed within 0.13 meV per atom in nine of ten, but about one magnetic run in fifty ended in another state."}, "notes": ["A learned potential took the relaxation's first steps, and DFT finished it. No distortion of lower symmetry was looked for, except any that an order of spins or orbitals brings, so the crystal may be unstable against one.", "The hull is built from a list of measured and predicted phases of these elements, in the same method. Most of those were relaxed by a learned potential and then loosely by DFT, which in a few left the potential's cell as it was.", "A label such as Br1 counts that element's sites, in the structure's order.", "The formation energy is relative to fcc Sr (ferromagnetic in r²SCAN+rVV10, unlike the real metal; the moments lower that metal by about 8 meV per Sr atom), fcc Ca and solid Br₂.", "Our list of phases has no other structure of this formula, so none was compared.", "The gap of a halide in r²SCAN+rVV10 is typically 25 to 35% too narrow, by our tests."], "structure": {"cell": {"a": 8.642, "c": 18.519}, "sites": [["Sr", "3a", 0, 0, 0], ["Ca", "9e", 0.5, 0, 0], ["Br", "6c", 0, 0, 0.2502], ["Br", "18h", 0.1599, 0.8401, 0.583]], "relaxed_in": "r²SCAN+rVV10", "before_relaxation": {"source": "a calculated one from the Alexandria database", "space_group": "R-3m", "cell": {"a": 8.76, "c": 20.501}, "sites": [["Sr", "3a", 0, 0, 0], ["Ca", "9e", 0.5, 0, 0], ["Br", "6c", 0, 0, 0.2582], ["Br", "18h", 0.16, 0.84, 0.5905]]}}, "values": {"formation_energy_eV_per_atom": -2.31, "energy_above_hull_meV_per_atom": 20, "cohesive_energy_eV_per_atom": 4.01, "band_gap_eV": 4.9, "gap_is_direct": true, "least_direct_gap_eV": 4.9, "density_g_per_cm3": 3.52, "volume_Å3_per_atom": 33.27, "magnetic_order": "none", "dimensions_of_bonding": 2, "is_polar": false, "nearest_neighbours_Å": {"Ca–Br": 2.9, "Sr–Br": 3.02}, "neighbours": {"Sr": "6 Br at 3.02 Å [SrBr₆ octahedron, angles 84 to 96°]", "Ca": "6 Br (4 at 2.90 and 2 at 2.93 Å) [CaBr₆ octahedron, angles 84 to 96°]", "Br1": "3 Ca at 2.93 Å", "Br2": "2 Ca at 2.90 Å and 1 Sr at 3.02 Å"}, "lowest_mixture_of_other_formulas": [{"formula": "CaBr2", "space_group": "R-3m", "share_of_atoms": 0.75, "formation_energy_eV_per_atom": -2.298, "structure_is_from": "Alexandria"}, {"formula": "SrBr2", "space_group": "P4/n", "share_of_atoms": 0.25, "formation_energy_eV_per_atom": -2.424, "structure_is_from": "the Materials Project"}], "energy_above_that_mixture_meV_per_atom": 20}, "notes_on_the_results": {"notes": ["Through its 6 Br, Sr shares edges with 6 Ca. Through its 6 Br, Ca shares edges with 2 Sr and 4 Ca.", "The strongest bonds, judged by their lengths, form layers, and the shortest contact between those is Br–Br at 3.89 Å.", "The CaBr₂ in the mixture lies 7 meV per atom below a measured form, which is in space group Pnnm (COD 4031227).", "No moments survive from a start with parallel spins.", "The band gap is direct, at Γ."]}, "run_times": {"relaxation_and_ground_state": ["The learned potential PET-MAD, first guess at the structure, which DFT may not use (12 atoms): 12 s on 4 vCPUs (AMD EPYC).", "r²SCAN+rVV10 single point (12 atoms, 3×3×3 k-mesh, spin-polarised): 34 s on 4 vCPUs (Intel Xeon).", "r²SCAN+rVV10 relaxation (12 atoms, 3×3×3 k-mesh, 6 steps): 21 s on 4 vCPUs (Intel Xeon).", "r²SCAN+rVV10 relaxation (12 atoms, 98 k-points, 2 steps): 6 s on 16 vCPUs (Intel Xeon).", "r²SCAN+rVV10 single point with band energies (12 atoms, 3×3×3 k-mesh, bands at 42 k-points): 8 s on 16 vCPUs (Intel Xeon).", "r²SCAN+rVV10 single point with band energies (12 atoms, 3×3×3 k-mesh, bands at 3 k-points): 13 s on 4 vCPUs (Intel Xeon).", "Together these used 9.1 vCPU-minutes."]}}